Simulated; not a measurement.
{"formula": "AuScSnS3", "space_group": "Pnma", "property": "band gap under pressure", "method": {"name": "r²SCAN, from cells of slightly less and more volume with the shape and atoms relaxed, at 0 K", "program": "dft", "known_error": "In our tests of r²SCAN on nine mostly stiff crystals without moments, the gap's dE/d ln V was on average 1.0 eV from the measured one and its dE/dP 7 meV per GPa, though a soft crystal's error per GPa can be many times that."}, "notes": ["The slopes leave out spin–orbit coupling, which can change them."], "caution": "The crystal's structure or ground state is in some doubt; see the notes after the results.", "values": {"gap_slope_with_pressure_meV_per_GPa": -78.2, "gap_slope_with_log_volume_eV": 4.04, "least_direct_gap_slope_with_log_volume_eV": 3.31, "hydrostatic_bulk_modulus_GPa": 51.7}, "structure": {"cell": {"a": 9.774, "b": 3.814, "c": 14.372}, "sites": [["Au", "4c", 0.1848, 0.25, 0.145], ["Sc", "4c", 0.1549, 0.25, 0.4577], ["Sn", "4c", 0.0329, 0.25, 0.7997], ["S", "4c", 0.0055, 0.25, 0.606], ["S", "4c", 0.1716, 0.25, 0.9852], ["S", "4c", 0.2785, 0.25, 0.2929]], "relaxed_in": "r²SCAN", "starting_structure": "a calculated one from the Open Quantum Materials Database"}, "ground_state": {"method": "r²SCAN", "program": "dft", "energy_above_hull_meV_per_atom": 31, "band_gap_eV": 0.34, "band_gap_with_spin_orbit_eV": 0.31, "magnetic_order": "none"}, "notes_on_the_results": {"notes": ["With 1% less and more volume (steps of 0.01 in ln V), and the shape and atoms relaxed, the pressure changes by +0.53 and −0.50 GPa, which is a bulk modulus of 51.7 GPa. Each 1% of volume changes a by 0.47%, b by 0.34% and c by 0.19%.", "The r²SCAN gap changes by −40 meV when squeezed and by +41 meV when stretched, so dE/d ln V is 4.04 eV and dE/dP is −78.2 meV per GPa.", "The least direct gap changes by −32 meV when squeezed and by +34 meV when stretched, so its dE/d ln V is 3.31 eV and its dE/dP is −64.1 meV per GPa.", "The remaining notes are on the crystal's structure and ground state.", "In r²SCAN, a gap as narrow as this crystal's is often half the real one, or less."]}, "run_times": {"this_property": ["r²SCAN relaxation in a fixed cell, 6 runs (24 atoms, 72 k-points): from 15 s (3 steps) to 47 s (6 steps) on 16 vCPUs, summing to 2.9 min.", "r²SCAN single point with band energies, 3 runs (24 atoms, 48 k-points, bands at 30 k-points): 15 to 22 s each on 16 vCPUs (Intel Xeon), summing to 53 s.", "Together these used 61 vCPU-minutes."]}}